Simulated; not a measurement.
{"formula": "La6Sb3P2Te", "space_group": "C2/m", "property": "relaxed structure and formation energy", "method": {"name": "r²SCAN+rVV10", "program": "dft"}, "notes": ["A learned potential took the relaxation's first steps, and DFT finished it. No distortion of lower symmetry was looked for, except any that an order of spins or orbitals brings, so the crystal may be unstable against one.", "The values with spin–orbit coupling rest on a further run, with no atom moved. All the others leave it out.", "The hull is built from a list of measured and predicted phases of these elements, in the same method. Most of those were relaxed by a learned potential and then loosely by DFT, which in a few left the potential's cell as it was.", "The states at the Fermi level are averaged over about 0.1 eV.", "A label such as La1 counts that element's sites, in the structure's order.", "The formation energy is relative to double hcp La, rhombohedral Sb, black P (measured enthalpies usually start from red P or else from white P, which lies higher) and trigonal Te.", "Our list of phases has no other structure of this formula, so none was compared."], "values": {"formation_energy_eV_per_atom": -1.676, "energy_above_hull_meV_per_atom": 34, "cohesive_energy_eV_per_atom": 5.29, "band_gap_eV": 0.0, "states_at_fermi_level_per_eV_per_atom": 0.22, "unenhanced_sommerfeld_coefficient_mJ_per_K2_per_mol_of_atoms": 0.53, "density_g_per_cm3": 5.99, "volume_Å3_per_atom": 32.09, "magnetic_order": "none", "formation_energy_with_spin_orbit_eV_per_atom": -1.678, "band_gap_with_spin_orbit_eV": 0.0, "states_at_fermi_level_with_spin_orbit_per_eV_per_atom": 0.22, "dimensions_of_bonding": 3, "is_polar": false, "nearest_neighbours_Å": {"La–P": 3.05, "La–Sb": 3.15, "La–Te": 3.22}, "neighbours": {"La1": "2 P at 3.09 Å, 3 Sb (1 at 3.18 and 2 at 3.27 Å) and 1 Te at 3.26 Å", "La2": "3 P (1 at 3.05 and 2 at 3.09 Å) and 3 Sb (1 at 3.27 and 2 at 3.28 Å)", "La3": "1 P at 3.05 Å, 3 Sb (2 at 3.15 and 1 at 3.25 Å) and 2 Te at 3.22 Å", "Sb1": "6 La (4 at 3.15 and 2 at 3.27 Å) [octahedron, angles 86 to 94°]", "Sb2": "6 La at 3.18 to 3.28 Å [octahedron, angles 85 to 94°]", "P": "6 La (2 at 3.05 and 4 at 3.09 Å) [PLa₆ octahedron, angles 87 to 93°]", "Te": "6 La (4 at 3.22 and 2 at 3.26 Å) [TeLa₆ octahedron, angles 85 to 95°]"}, "lowest_mixture_of_other_formulas": [{"formula": "LaSb", "space_group": "Fm-3m", "share_of_atoms": 0.5, "formation_energy_eV_per_atom": -1.52, "structure_is_from": "the Materials Project"}, {"formula": "La3P2Te", "space_group": "P-3m1", "share_of_atoms": 0.5, "formation_energy_eV_per_atom": -1.9, "structure_is_from": "OQMD"}], "energy_above_that_mixture_meV_per_atom": 34}, "structure": {"cell": {"a": 19.561, "b": 4.484, "c": 9.018, "beta": 103.14}, "sites": [["La", "4i", 0.1711, 0, 0.6013], ["La", "4i", 0.1718, 0, 0.073], ["La", "4i", 0.4919, 0, 0.2401], ["Sb", "2a", 0, 0, 0], ["Sb", "4i", 0.3376, 0, 0.6669], ["P", "4i", 0.3319, 0, 0.1652], ["Te", "2c", 0, 0, 0.5]], "relaxed_in": "r²SCAN+rVV10", "before_relaxation": {"source": "a calculated one from the Alexandria database", "space_group": "C2/m", "cell": {"a": 19.594, "b": 4.49, "c": 9.041, "beta": 103.18}, "sites": [["La", "4i", 0.1711, 0, 0.6021], ["La", "4i", 0.172, 0, 0.0722], ["La", "4i", 0.4914, 0, 0.2403], ["Sb", "2a", 0, 0, 0], ["Sb", "4i", 0.3378, 0, 0.6672], ["P", "4i", 0.3317, 0, 0.1652], ["Te", "2c", 0, 0, 0.5]]}}, "notes_on_the_results": {"notes": ["Through its 2 P and 1 Te, La1 shares edges with 3 La, and corners with 9 La (La–P/Te–La 90 to 180°). Through its 3 P, La2 shares edges with 3 La, and corners with 9 La (La–P–La 90 to 178°). Through its 1 P and 2 Te, La3 shares edges with 3 La, and corners with 9 La (La–P/Te–La 88 to 180°). That count leaves out Sb.", "No lower state came from starting with parallel spins."], "on_the_method": {"known_error": "On compounds with a large volume per atom in our tests, it missed measured formation enthalpies by 0.06 eV per atom and volumes by 1.7% on average. Its competing phases and elements may have used any of our builds. Put on one zero, their energies agreed within 0.13 meV per atom in nine of ten, but about one magnetic run in fifty ended in another state."}}, "run_times": {"relaxation_and_ground_state": ["The learned potential PET-MAD, first guess at the structure, which DFT may not use (12 atoms): 16 s on 4 vCPUs (AMD EPYC).", "r²SCAN+rVV10 single point (12 atoms, 24 k-points, spin-polarised): 18 s on 4 vCPUs (AMD EPYC).", "r²SCAN+rVV10 single point, 4 runs (12 atoms): from 8 s (96 k-points, light settings) to 18 s (270 k-points) on 16 vCPUs (AMD EPYC), summing to 50 s.", "r²SCAN+rVV10 relaxation (12 atoms, 108 k-points, 5 steps): 19 s on 16 vCPUs (AMD EPYC).", "r²SCAN+rVV10 single point with band energies (12 atoms, 135 k-points, bands at 204 k-points): 26 s on 16 vCPUs (AMD EPYC).", "r²SCAN+rVV10 single point with density of states (12 atoms, 64 k-points, 512-point k-mesh for the density of states): 18 s on 16 vCPUs (AMD EPYC).", "r²SCAN+rVV10+SOC single point with density of states (12 atoms, 64 k-points, 512-point k-mesh for the density of states): 88 s on 16 vCPUs (AMD EPYC).", "Together these used 56 vCPU-minutes."]}}